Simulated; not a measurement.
{"formula": "Hf2In3", "space_group": "Fdd2", "property": "orbital make-up of the electronic states", "method": {"name": "r²SCAN, with Löwdin's projections of the states", "program": "our DFT code", "known_error": "In our tests on 61 crystals, our DFT code and VASP agreed within 0.05 eV on a centre and 1 point on a share nine times in ten, but another choice of orbitals often changes a share by 10 to 60% of itself, and typically moves a centre by 0.1 eV, or by 0.3 for an early metal's d and 0.7 for a metal's p."}, "notes": ["Our DFT code projects the states on free atoms' orbitals, made orthogonal by Löwdin's method, and our own script averages over energy, so counts and shares are approximate.", "A shell's centre is the mean energy of the middle 80% of its filled states, over all its element's atoms, and its marks are the means around their 10% and 90% points. Its count includes its share of the bonds, so a formally empty shell has one too.", "Energies are from the Fermi level, and states are counted down to −17 eV. A shell may have gaps between its marks, so its centre is a mean and needn't be a level. Weight in a distant band can pull a mark far out, and the centre too.", "Densities of states are of both spins, and are converged to about 5%, except beside narrow peaks and in dips. Those at the Fermi level are averaged over about 0.1 eV, so beside a steep edge they take in its tail.", "The rest of the states lies in shells that aren't named, such as most elements' outer s, or in no orbital, as between the atoms. Most metals' empty p shells aren't projected on, so their neighbours' counts and shares take in part of that weight.", "These states are calculated without spin–orbit coupling, which would split Hf 5d and In 5p."], "caution": "The crystal's structure or ground state is in some doubt; see the notes after the results.", "values": {"filled_shells": {"Hf 5d": {"electrons_per_atom": 3.1, "centre_eV": -1.77, "lower_mark_eV": -5.4, "upper_mark_eV": -0.3}, "In 5s": {"electrons_per_atom": 1.0, "centre_eV": -6.0, "lower_mark_eV": -9.0, "upper_mark_eV": -2.3}, "In 5p": {"electrons_per_atom": 2.2, "centre_eV": -3.27, "lower_mark_eV": -7.5, "upper_mark_eV": -0.9}}, "states_at_the_fermi_level_per_eV_per_atom": 0.41, "mean_states_per_eV_per_atom_in_ranges_from_the_fermi_level": {"−1.5 to 0 eV": 0.66, "−0.3 to 0 eV": 0.56, "0 to 0.3 eV": 0.31, "0 to 1.5 eV": 0.47}, "shares_at_the_fermi_level_percent": {"Hf 5d": 74, "In 5p": 20, "In 5s": 2, "the rest": 4}, "states_at_the_fermi_level_per_eV_per_atom_of_its_element": {"Hf 5d": 0.75, "In 5s": 0.017, "In 5p": 0.13}}, "structure": {"cell": {"a": 10.284, "b": 14.589, "c": 5.798}, "sites": [["Hf", "16b", 0.0497, 0.1984, 0], ["In", "8a", 0, 0, 0.0885], ["In", "16b", 0.0604, 0.1075, 0.523]], "relaxed_in": "r²SCAN", "starting_structure": "a calculated one from the Alexandria database"}, "ground_state": {"method": "r²SCAN", "program": "our DFT code", "energy_above_hull_meV_per_atom": 58, "magnetic_order": "none"}, "notes_on_the_results": {"notes": ["Within 1.5 eV of the Fermi level the density of states, per eV and atom and averaged over about 0.1 eV, is highest (0.93) at the lower end of that range. Within 1.5 eV of the Fermi level it is lowest (0.23) at +0.45 eV.", "The remaining notes are on the crystal's structure and ground state.", "Another structure of this formula, one from Alexandria in space group P4/m, lies 55 meV per atom below the crystal."]}, "run_times": {"this_property": ["Our DFT code, r²SCAN single point with density of states (10 atoms, 8×8×8 k-mesh, 14×14×14 k-mesh for the density of states): 3.4 min on 16 vCPUs (Intel Xeon)."]}}